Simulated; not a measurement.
{"formula": "Ru2AlSi", "space_group": "P4/mmm", "property": "orbital make-up of the electronic states", "method": {"name": "r²SCAN, with Löwdin's projections of the states", "program": "our DFT code", "known_error": "In our tests on 61 crystals, our DFT code and VASP agreed within 0.05 eV on a centre and 1 point on a share nine times in ten, but another choice of orbitals often changes a share by 10 to 60% of itself, and typically moves a centre by 0.1 eV, or by 0.3 for an early metal's d and 0.7 for a metal's p."}, "notes": ["Our DFT code projects the states on free atoms' orbitals, made orthogonal by Löwdin's method, and our own script averages over energy, so counts and shares are approximate.", "A shell's centre is the mean energy of the middle 80% of its filled states, over all its element's atoms, and its marks are the means around their 10% and 90% points. Its count includes its share of the bonds, so a formally empty shell has one too.", "Energies are from the Fermi level, and states are counted down to −12 eV, or −17 for Al 3p and Si 3p. A shell may have gaps between its marks, so its centre is a mean and needn't be a level. Weight in a distant band can pull a mark far out, and the centre too.", "Densities of states are of both spins, and are converged to about 5%, except beside narrow peaks and in dips. Those at the Fermi level are averaged over about 0.1 eV, so beside a steep edge they take in its tail.", "The rest of the states lies in shells that aren't named, such as most elements' outer s, or in no orbital, as between the atoms. Most metals' empty p shells aren't projected on, so their neighbours' counts and shares take in part of that weight."], "structure": {"cell": {"a": 2.934, "c": 5.906}, "sites": [["Ru", "2g", 0, 0, 0.2628], ["Al", "1c", 0.5, 0.5, 0], ["Si", "1d", 0.5, 0.5, 0.5]], "relaxed_in": "r²SCAN", "starting_structure": "a calculated one from the Open Quantum Materials Database"}, "values": {"filled_shells": {"Ru 4d": {"electrons_per_atom": 7.6, "centre_eV": -2.58, "lower_mark_eV": -5.8, "upper_mark_eV": -0.6}, "Al 3p": {"electrons_per_atom": 2.0, "centre_eV": -4.1, "lower_mark_eV": -8.0, "upper_mark_eV": -1.2}, "Si 3p": {"electrons_per_atom": 2.5, "centre_eV": -4.76, "lower_mark_eV": -8.1, "upper_mark_eV": -1.6}}, "states_at_the_fermi_level_per_eV_per_atom": 0.41, "mean_states_per_eV_per_atom_in_ranges_from_the_fermi_level": {"−1.5 to 0 eV": 0.95, "−0.3 to 0 eV": 0.58, "0 to 0.3 eV": 0.27, "0 to 1.5 eV": 0.16}, "shares_at_the_fermi_level_percent": {"Ru 4d": 82, "Al 3p": 6, "Si 3p": 6, "the rest": 6}, "states_at_the_fermi_level_per_eV_per_atom_of_its_element": {"Ru 4d": 0.67, "Al 3p": 0.098, "Si 3p": 0.098}}, "ground_state": {"method": "r²SCAN", "program": "our DFT code", "energy_above_hull_meV_per_atom": 0, "magnetic_order": "none"}, "notes_on_the_results": {"notes": ["Within 1.5 eV of the Fermi level the density of states, per eV and atom and averaged over about 0.1 eV, is highest (1.41) at −1.35 eV. It stays above half of that from −2.68 to −0.43 eV, which reaches beyond those 1.5 eV. Within 1.5 eV of the Fermi level it is lowest (0.11) at +1.05 eV."]}, "run_times": {"this_property": ["Our DFT code, r²SCAN single point with density of states (4 atoms, 864 k-points, 5,324-point k-mesh for the density of states): 16 s on 4 vCPUs (AMD EPYC)."]}}